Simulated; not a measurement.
{"formula": "CaZrF6", "space_group": "Cmme", "property": "dielectric response", "method": {"name": "r²SCAN perturbation theory, at 0 K", "program": "dft"}, "notes": ["The indices and the reflectance, at normal incidence, hold well below the gap and above the vibrations, and the polarisability is by Clausius and Mossotti's relation. A single permittivity is a mean over directions, and the single index and the reflectance follow from the mean electronic permittivity. The principal indices are listed lowest first, and the birefringence is their spread.", "Tensors have x along a and y in the plane of a and b, and a Born tensor is that of the atom at its site's listed position, with a row for each direction of the field. An element's sites are numbered in the structure's order.", "The listed frequencies are harmonic, at Γ and transverse, with each degenerate set given once, and a negative one is imaginary. Stability away from Γ wasn't calculated.", "The remaining notes are on the crystal's structure and ground state.", "The gap of a halide in r²SCAN is typically 25 to 35% too narrow, by our tests."], "caution": "The crystal's structure or ground state is in some doubt; see the notes after the results.", "values": {"static_permittivity": null, "electronic_permittivity": 2.42, "ionic_permittivity": null, "refractive_index": 1.56, "principal_refractive_indices": [1.554, 1.554, 1.559], "birefringence": 0.005, "reflectance_below_the_gap": 0.047, "electronic_polarisability_Å3_per_formula_unit": 7.85, "static_permittivity_tensor": null, "electronic_permittivity_tensor": [[2.43, 0, 0], [0, 2.42, 0], [0, 0, 2.42]], "born_charges_e": [{"site": "Ca", "mean": 2.64, "tensor": [[2.37, 0, 0], [0, 2.82, 0], [0, 0, 2.74]]}, {"site": "Zr", "mean": 4.59, "tensor": [[4.81, 0, 0], [0, 4.42, 0], [0, 0, 4.52]]}, {"site": "F1", "mean": -1.2, "tensor": [[-1.7, 0, 0], [0, -0.96, -0.32], [0, -0.36, -0.93]]}, {"site": "F2", "mean": -1.21, "tensor": [[-0.95, 0.23, -0.27], [0.29, -1.33, 0.67], [-0.26, 0.64, -1.35]]}], "infrared_active_frequencies_cm-1": [127, 146, 146, 163, 178, 197, 208, 257, 264, 310, 310, 340, 360, 392, 489, 493, 524], "permittivity_that_each_adds": null, "other_optical_frequencies_cm-1": [-37, 79, 95, 133, 160, 169, 171, 174, 178, 194, 222, 233, 252, 253, 258, 264, 317, 320, 355, 377, 397, 404, 440, 449, 478, 531, 572, 594], "highest_polar_longitudinal_frequency_cm-1": 645}, "measured": ["Measured on CaZrF6 (Fm-3m): highest zone-centre phonon 637 cm⁻¹ (powder, 295 K, micro-Raman)."], "structure": {"cell": {"a": 7.502, "b": 10.551, "c": 5.171}, "sites": [["Ca", "4g", 0, 0.25, 0.4692], ["Zr", "4a", 0.25, 0, 0], ["F", "8m", 0, 0.0845, 0.1594], ["F", "16o", 0.1818, 0.1289, 0.7291]], "relaxed_in": "r²SCAN", "starting_structure": "a calculated one from the Open Quantum Materials Database"}, "ground_state": {"method": "r²SCAN", "program": "dft", "energy_above_hull_meV_per_atom": 18, "magnetic_order": "none"}, "notes_on_the_results": {"notes": ["The static permittivity is too unsure to count as a result. A vibration at Γ is imaginary, at 37i cm⁻¹, so in r²SCAN the crystal would distort, unless zero-point motion or heat holds it. The ions' response holds only at a minimum. Moving the atoms along the vibration at 37i cm⁻¹ would lower the space group to C2/m. As calculated, the static permittivity would be 15.4 along a, 9.48 along b and 8.52 along c, with a mean of 11.1.", "The lowest optical vibration's kinetic energy is 100% F, and the highest one's 100% F.", "By site, the lowest vibration's kinetic energy is 87% F2 and 13% F1.", "The structure's symmetry forbids piezoelectricity.", "The remaining notes are on the crystal's structure and ground state.", "The crystal lies 18 meV per atom above another structure of this formula, one from our own calculations in space group P2_1/m."], "on_the_method": {"known_error": "In our tests against measurements, in r²SCAN, electronic permittivities under 5, in transition metals' compounds, were typically 10% off (4 crystals)."}}, "run_times": {"this_property": ["r²SCAN DFPT Γ-point phonons, permittivity and Born charges with their ground state (16 atoms, 54 k-points, further k-points of its own for the field's response): 29 s on 16 vCPUs (Intel Xeon)."]}}